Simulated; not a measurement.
{"material": "amorphous SiO₂/largely crystalline HfO₂ with an oxide layer of Ga", "family": "dipole layers between amorphous silica and largely crystalline hafnia", "design": {"dopant": "Ga", "codopant": null, "share": 50}, "added_cations_1e14_per_cm2": {"Ga": 7.26}, "method": "Learned potentials made this structure. NEP89 quenched the two films, and PET-MAD relaxed them, and then, with every mass set to 25 u, melted the middle of the stack at 5000 K, held it at 3200 K for 4.5 ps, cooled it to 1400 K in 9 ps and then to 100 K, and relaxed it. r²SCAN at 500 eV (PAW, Γ point, dipole correction) then relaxed it for up to 12 steps, towards 0.12 eV/Å. Atoms tagged 0 stayed where the potentials put them, and those tagged 2 moved as one body. The undoped stacks' and crystalline oxides' values were calculated beforehand in the DFT code, with the same PAW files. A threshold shift is the vacuum step of a blank, which is the same stack with a layer of HfO₂, less this stack's.", "check_against_measurements": "This method missed its check: for six elements, differences between mean shifts were 0.32 V off, where 0.25 was allowed and predicting no change gives 0.44. That supports a large change's direction, and not its size. The other quantities are unchecked. No measured shift was compared for Ga.", "limits": "There is no silicon channel, gate metal or fixed charge, and the layer was put at the interface by hand. The potentials have no explicit long-range electrostatics. PET-MAD's energies favour large dipoles more than r²SCAN's do, so it probably exaggerates differences between layers. The slab's free faces can set its gap. The melt's height is fixed by an assumed volume for each oxide, which the added thickness mostly repeats.", "note": "This is one small glass. Its step scatters from glass to glass by 0.6 to 1.2 V, depending on the layer, so only the mean of many is a prediction. A state's shares are as the DFT code divides it among the atoms, and another division would give other shares.", "zero_of_the_shifts": "The blank only adds HfO₂ to HfO₂, which should shift nothing, yet its vacuum step lies 0.26 ± 0.05 V from that of the stack with no layer, for an unknown cause. So the zero of these shifts is unsure by about that much, and those from the blank were mostly more negative than the measured ones.", "threshold_shift_of_all_cells_V": {"mean": 0.137, "standard_error": 0.067, "cells": 128, "mean_from_the_stack_with_no_layer": 0.402}, "r2SCAN": {"vacuum_step_hafnia_less_silica_eV": -1.348, "slab_gap_eV": 3.696, "highest_filled_state_shares": {"O": 0.94, "Si": 0.01, "Hf": 0.03, "Ga": 0.02}, "lowest_empty_state_shares": {"O": 0.56, "Si": 0.02, "Hf": 0.1, "Ga": 0.32}, "threshold_shift_V": -0.332, "largest_force_left_eV_per_angstrom": 0.074, "dopants": {"Ga": {"effective_coordination_number": 3.99, "oxygen_bond_angstrom": 1.87, "share_of_its_oxygens_on_Si": 0.37, "share_of_its_oxygens_on_Hf": 0.59}}, "Si_O_Si_bridges": 41, "oxygens_on_one_Si": 14, "O_O_bonds": 0}, "structure_from_the_learned_potentials": {"cell_angstrom": [10.5, 10.5, 29.0], "elements": "O O Si O O Si O Si Si O O O Si O O O O O O O O O O Si O O O O O Si Si O Si Si O O O O Si O O O O Si Si O Si Si Si O O Si Si O Si O O O Si O O O Si O Si O O Si O O O Si O O Hf O O O Hf O Hf O O O O O O Hf O O Hf O O O O O Hf O Hf O Hf O Hf O Hf Hf O Hf Hf Hf O Hf O O Hf O O Hf O Hf O Hf O O O O O O O O Hf Hf O Hf O O O O Hf O Hf O O O O Ga Ga O O O O Ga O O Ga O Ga O O Ga O O Ga Ga", "tags": "10111001000001111011110001100110010111100010001010000010110100100001101012122121121112211211112112221122221222212121212211221221111211122221121211111111111111111111", "positions_angstrom": [[7.061, 7.515, 11.793], [4.267, 9.809, 8.93], [3.758, 0.964, 11.712], [8.284, 0.826, 19.902], [0.835, 9.638, 17.935], [1.011, 0.326, 6.883], [6.202, 9.382, 7.01], [6.731, 0.594, 11.625], [4.406, 6.244, 7.352], [1.91, 1.123, 5.781], [3.037, 5.492, 7.742], [6.726, 3.792, 5.322], [10.164, 8.204, 6.77], [0.823, 6.225, 10.324], [9.377, 2.663, 13.803], [1.579, 2.599, 14.182], [9.063, 4.109, 11.142], [7.624, 4.59, 7.74], [2.503, 8.379, 10.146], [0.052, 0.806, 16.074], [4.596, 7.938, 11.829], [2.666, 0.43, 10.629], [8.337, 10.475, 8.0], [10.288, 6.881, 9.312], [7.386, 8.302, 9.049], [1.987, 4.009, 9.53], [7.645, 9.894, 11.04], [5.408, 3.419, 7.604], [9.9, 5.67, 8.306], [3.071, 7.595, 11.483], [5.811, 7.557, 12.872], [10.489, 1.35, 7.588], [3.357, 1.663, 6.308], [1.832, 5.066, 10.74], [8.288, 2.269, 6.668], [1.284, 4.223, 12.106], [2.45, 9.424, 15.176], [0.136, 9.177, 13.938], [7.839, 8.289, 10.615], [9.252, 4.658, 5.818], [2.946, 2.609, 7.589], [0.332, 9.541, 6.157], [3.093, 5.965, 11.202], [2.288, 4.052, 7.917], [7.985, 3.82, 6.35], [8.599, 2.178, 9.304], [8.026, 3.087, 10.501], [4.647, 9.438, 7.389], [2.744, 9.838, 9.455], [0.233, 6.815, 6.135], [1.908, 10.267, 8.107], [6.268, 4.406, 8.593], [8.918, 1.454, 7.907], [4.84, 5.424, 5.986], [4.149, 7.798, 19.109], [10.433, 8.205, 8.384], [2.175, 8.061, 12.738], [6.643, 3.831, 10.037], [7.622, 9.087, 7.664], [9.247, 7.486, 10.46], [4.16, 0.255, 6.536], [5.475, 5.844, 8.56], [2.434, 3.349, 13.067], [4.175, 7.852, 7.142], [10.364, 5.351, 6.773], [8.543, 8.26, 6.611], [1.026, 4.237, 6.916], [1.579, 8.448, 14.188], [5.855, 8.667, 14.037], [4.233, 2.712, 5.392], [7.619, 1.985, 11.628], [5.255, 3.833, 6.007], [6.1, 5.683, 17.955], [6.752, 0.775, 23.618], [4.491, 0.717, 18.082], [6.755, 4.274, 23.628], [1.501, 0.773, 23.618], [8.021, 1.861, 17.618], [2.797, 9.515, 23.249], [0.458, 7.804, 19.935], [7.203, 5.828, 19.454], [9.522, 2.522, 21.859], [5.689, 0.71, 20.011], [8.14, 0.348, 15.178], [0.729, 6.09, 17.897], [9.194, 7.774, 23.67], [6.8, 6.021, 21.666], [5.15, 4.559, 14.669], [5.761, 4.251, 20.063], [6.797, 9.524, 21.661], [1.95, 5.993, 19.541], [0.487, 0.696, 20.033], [4.299, 4.48, 16.36], [3.695, 9.191, 18.373], [6.801, 2.531, 21.664], [9.583, 7.989, 16.175], [9.936, 4.376, 18.245], [1.549, 6.019, 21.666], [2.799, 2.518, 23.252], [6.753, 7.776, 23.619], [7.189, 9.596, 19.581], [2.979, 4.119, 19.16], [8.049, 9.521, 23.244], [4.269, 9.517, 21.859], [0.135, 0.772, 22.144], [8.05, 2.52, 23.248], [8.768, 6.026, 17.903], [8.049, 6.021, 23.251], [2.798, 6.016, 23.254], [0.134, 7.771, 22.145], [3.942, 7.768, 23.676], [1.947, 9.593, 19.647], [3.947, 4.267, 23.678], [5.58, 7.863, 19.873], [5.383, 7.769, 22.148], [2.931, 7.8, 20.227], [4.272, 6.019, 21.865], [6.873, 2.471, 19.51], [1.501, 7.768, 23.621], [0.138, 4.272, 22.149], [0.55, 4.383, 19.988], [9.692, 0.807, 18.403], [9.194, 0.769, 23.669], [9.52, 9.523, 21.853], [10.3, 4.122, 16.199], [3.942, 0.763, 23.672], [1.552, 2.528, 21.665], [0.358, 2.512, 18.226], [8.302, 4.012, 19.411], [5.269, 0.674, 15.889], [9.695, 7.807, 18.313], [5.388, 4.271, 22.152], [3.241, 2.479, 11.968], [1.878, 2.48, 19.563], [5.261, 0.865, 11.01], [4.274, 2.521, 21.865], [1.547, 9.519, 21.662], [9.197, 4.27, 23.672], [5.383, 0.769, 22.146], [8.141, 7.738, 19.669], [10.361, 6.165, 15.567], [1.504, 4.271, 23.626], [2.756, 1.264, 17.234], [9.522, 6.021, 21.862], [8.726, 9.585, 18.062], [7.672, 1.921, 13.98], [0.106, 2.532, 15.232], [5.74, 6.144, 13.634], [6.225, 10.009, 17.869], [6.538, 3.177, 14.53], [5.339, 2.544, 18.166], [9.79, 4.221, 12.767], [6.56, 0.597, 13.241], [3.671, 6.417, 18.42], [4.639, 4.526, 18.134], [9.687, 5.614, 13.863], [9.56, 9.679, 15.278], [3.049, 0.847, 19.735], [3.501, 4.353, 13.653], [1.762, 0.007, 16.433], [3.777, 0.192, 13.106], [1.464, 7.009, 14.973], [7.001, 0.64, 16.594], [5.109, 10.296, 14.268]]}, "structure_after_r2SCAN": {"cell_angstrom": [10.5, 10.5, 29.0], "elements": "O O Si O O Si O Si Si O O O Si O O O O O O O O O O Si O O O O O Si Si O Si Si O O O O Si O O O O Si Si O Si Si Si O O Si Si O Si O O O Si O O O Si O Si O O Si O O O Si O O Hf O O O Hf O Hf O O O O O O Hf O O Hf O O O O O Hf O Hf O Hf O Hf O Hf Hf O Hf Hf Hf O Hf O O Hf O O Hf O Hf O Hf O O O O O O O O Hf Hf O Hf O O O O Hf O Hf O O O O Ga Ga O O O O Ga O O Ga O Ga O O Ga O O Ga Ga", "tags": "10111001000001111011110001100110010111100010001010000010110100100001101012122121121112211211112112221122221222212121212211221221111211122221121211111111111111111111", "positions_angstrom": [[7.213, 7.672, 11.86], [4.267, 9.809, 8.93], [3.813, 0.966, 11.637], [8.783, 0.842, 19.707], [1.274, 9.551, 17.729], [1.011, 0.326, 6.883], [6.202, 9.382, 7.01], [6.778, 0.577, 11.556], [4.406, 6.244, 7.352], [1.91, 1.123, 5.781], [3.037, 5.492, 7.742], [6.726, 3.792, 5.322], [10.164, 8.204, 6.77], [0.798, 6.193, 10.342], [9.559, 2.654, 13.683], [1.778, 2.437, 14.034], [9.088, 4.129, 11.089], [7.624, 4.59, 7.74], [2.534, 8.28, 10.019], [0.37, 0.784, 15.954], [4.765, 7.835, 11.556], [2.686, 0.296, 10.675], [8.337, 10.475, 8.0], [10.288, 6.881, 9.312], [7.386, 8.302, 9.049], [1.955, 3.982, 9.508], [7.755, 9.979, 10.901], [5.408, 3.419, 7.604], [9.9, 5.67, 8.306], [3.206, 7.537, 11.331], [5.856, 7.528, 12.763], [10.489, 1.35, 7.588], [3.357, 1.663, 6.308], [1.841, 5.051, 10.703], [8.288, 2.269, 6.668], [1.345, 4.199, 12.077], [2.792, 9.377, 15.079], [0.479, 9.282, 13.798], [7.907, 8.353, 10.589], [9.252, 4.658, 5.818], [2.946, 2.609, 7.589], [0.332, 9.541, 6.157], [3.141, 5.912, 11.092], [2.288, 4.052, 7.917], [7.985, 3.82, 6.35], [8.599, 2.178, 9.304], [8.039, 3.104, 10.487], [4.647, 9.438, 7.389], [2.742, 9.787, 9.432], [0.233, 6.815, 6.135], [1.908, 10.267, 8.107], [6.268, 4.406, 8.593], [8.918, 1.454, 7.907], [4.84, 5.424, 5.986], [4.661, 7.771, 18.875], [10.433, 8.205, 8.384], [2.458, 8.08, 12.639], [6.641, 3.824, 10.037], [7.622, 9.087, 7.664], [9.289, 7.524, 10.451], [4.16, 0.255, 6.536], [5.475, 5.844, 8.56], [2.552, 3.286, 12.936], [4.175, 7.852, 7.142], [10.364, 5.351, 6.773], [8.543, 8.26, 6.611], [1.026, 4.237, 6.916], [1.853, 8.453, 14.08], [5.661, 8.56, 13.976], [4.233, 2.712, 5.392], [7.643, 2.002, 11.636], [5.255, 3.833, 6.007], [6.622, 5.555, 17.66], [7.337, 0.752, 23.394], [4.948, 0.679, 17.968], [7.34, 4.252, 23.404], [2.086, 0.75, 23.395], [8.429, 1.842, 17.408], [3.381, 9.493, 23.026], [0.993, 7.818, 19.738], [7.696, 5.813, 19.173], [10.107, 2.5, 21.635], [6.22, 0.69, 19.788], [8.44, 0.353, 14.966], [1.22, 6.086, 17.75], [9.778, 7.752, 23.447], [7.385, 5.999, 21.443], [5.33, 4.469, 14.452], [6.309, 4.251, 19.845], [7.382, 9.502, 21.437], [2.495, 5.951, 19.328], [1.018, 0.675, 19.787], [4.576, 4.415, 16.18], [4.173, 9.159, 18.147], [7.386, 2.508, 21.441], [9.853, 8.037, 15.99], [10.461, 4.39, 18.055], [2.134, 5.996, 21.443], [3.384, 2.496, 23.028], [7.338, 7.753, 23.396], [7.702, 9.58, 19.354], [3.502, 4.075, 18.959], [8.633, 9.499, 23.021], [4.854, 9.495, 21.635], [0.72, 0.75, 21.921], [8.634, 2.498, 23.025], [9.277, 6.033, 17.58], [8.634, 5.999, 23.028], [3.382, 5.994, 23.03], [0.719, 7.749, 21.922], [4.527, 7.746, 23.453], [2.449, 9.55, 19.424], [4.532, 4.244, 23.455], [6.112, 7.838, 19.609], [5.968, 7.746, 21.925], [3.476, 7.772, 20.018], [4.856, 5.996, 21.642], [7.383, 2.48, 19.286], [2.086, 7.746, 23.398], [0.723, 4.249, 21.925], [1.106, 4.343, 19.779], [10.146, 0.818, 18.212], [9.778, 0.746, 23.446], [10.105, 9.5, 21.629], [10.622, 4.118, 15.992], [4.526, 0.741, 23.448], [2.136, 2.506, 21.442], [0.791, 2.521, 18.005], [8.819, 4.029, 19.181], [5.531, 0.65, 15.807], [10.209, 7.819, 18.115], [5.973, 4.248, 21.929], [3.289, 2.497, 11.732], [2.39, 2.408, 19.283], [5.315, 0.85, 10.934], [4.859, 2.499, 21.641], [2.132, 9.497, 21.439], [9.782, 4.247, 23.449], [5.968, 0.746, 21.923], [8.668, 7.701, 19.438], [10.494, 6.166, 15.399], [2.089, 4.249, 23.403], [3.074, 1.237, 17.258], [10.106, 5.999, 21.639], [9.207, 9.59, 17.898], [7.859, 1.851, 13.75], [0.313, 2.495, 15.081], [5.861, 6.07, 13.426], [6.69, 9.98, 17.664], [6.722, 3.094, 14.325], [5.788, 2.518, 17.986], [9.896, 4.218, 12.678], [6.673, 0.449, 13.164], [4.199, 6.388, 18.192], [5.122, 4.467, 17.896], [9.762, 5.647, 13.723], [9.87, 9.706, 15.133], [3.589, 0.796, 19.634], [3.624, 4.277, 13.523], [2.125, 0.029, 16.292], [3.875, 0.363, 13.104], [1.618, 7.002, 14.804], [7.334, 0.681, 16.396], [5.171, 10.268, 14.216]]}, "run_times": ["melt and quench of 2 cells with the learned potential PET-MAD, 64 runs (164 atoms): 2,658 to 6,344 s each on 4 vCPUs (AMD EPYC, Intel Xeon).", "r²SCAN relaxation, 128 runs (164 atoms): 89 to 1,094 s each on 16 vCPUs (AMD EPYC, Intel Xeon).", "HSE06 single point, 4 runs (164 atoms): 358 to 728 s each on 16 vCPUs (AMD EPYC, Intel Xeon)."]}